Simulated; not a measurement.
{"formula": "Cs2Se5", "space_group": "C2/m", "property": "Bader charges", "method": {"name": "r²SCAN+rVV10, with Bader's analysis of the density", "program": "our DFT code", "known_error": "In our tests on over 100 crystals, our DFT code's and VASP's mean charges of an element differed by 0.01 e in the median, and by about 0.3 e at most, in perchlorates, where our DFT code's match a calculation with all the electrons."}, "notes": ["Sites are numbered by element in the order of the structure's list, and are given only where an element's atoms differ by 0.05 e or more.", "A Bader charge is not an oxidation state: in a salt it's usually smaller, and in an alloy it also counts how the atoms share the space.", "Our own script averages the atoms' charges, and gives any maximum of the density on a bond between two like atoms of a non-metal or metalloid to those atoms.", "The remaining notes are on the crystal's structure and ground state.", "The gap in r²SCAN+rVV10 is typically 20 to 30% too narrow, by our tests."], "structure": {"cell": {"a": 11.621, "b": 8.693, "c": 5.202, "beta": 116.92}, "sites": [["Cs", "4i", 0.3179, 0, 0.6347], ["Se", "2a", 0, 0, 0], ["Se", "8j", 0.0761, 0.2194, 0.7446]], "relaxed_in": "r²SCAN+rVV10", "starting_structure": "a calculated one from the Alexandria database"}, "values": {"mean_charges_e": {"Cs": 0.79, "Se": -0.32}, "charges_of_unlike_sites_e": {"Se1": 0.0, "Se2": -0.4}, "mean_basin_volumes_Å3": {"Cs": 37.5, "Se": 31.9}}, "ground_state": {"method": "r²SCAN+rVV10", "program": "our DFT code", "energy_above_hull_meV_per_atom": 10, "magnetic_order": "none"}, "notes_on_the_results": {"notes": ["The remaining notes are on the crystal's structure and ground state.", "The crystal lies 10 meV per atom above another structure of this formula, one from the Materials Project in space group P2_12_12_1."]}, "run_times": {"this_property": ["Our DFT code, r²SCAN+rVV10 single point with Bader charges (7 atoms, 175 k-points): 32 s on 4 vCPUs (Intel Xeon)."]}}